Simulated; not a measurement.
{"material": "amorphous SiO₂/largely crystalline HfO₂ with an oxide layer of 50% Bi and 50% Sc, at 3.6×10¹⁴ cations/cm²", "family": "thinner and thicker dipole layers between amorphous silica and largely crystalline hafnia", "design": {"dopant": "Sc", "codopant": "Bi", "share": 50, "cations": 4}, "added_cations_1e14_per_cm2": {"Bi": 1.81, "Sc": 1.81}, "method": "Learned potentials made this structure. NEP89 quenched the two films, and PET-MAD relaxed them, and then, with every mass set to 25 u, melted the middle of the stack at 5000 K, held it at 3200 K for 4.5 ps, cooled it to 1400 K in 9 ps and then to 100 K, and relaxed it. r²SCAN at 500 eV (PAW, Γ point, dipole correction) then relaxed it for up to 12 steps, towards 0.12 eV/Å. Atoms tagged 0 stayed where the potentials put them, and those tagged 2 moved as one body. The undoped stacks' and crystalline oxides' values were calculated beforehand in the DFT code, with the same PAW files. A threshold shift is the vacuum step of a blank, which is the same stack with a layer of HfO₂, less this stack's. The blank's layer has as many cations as this one. What HSE06 adds to the blank is taken from a blank with eight. No cell was tested for whether bonds still join the silica to the hafnia.", "check_against_measurements": "At this dose the method failed its check. With La, Al and Y, mean shifts from the blank were 0.165 V off, where predicting no shift gives 0.166, though the three came out in the measured order. From the stack with no layer, which wasn't the check's zero, they were 0.05 V off. The measured values were interpolated or scaled from other doses, and the other elements and quantities are unchecked at this one. No measured shift was compared for Bi. Measured with Sc alone, in other stacks: −0.05 V for a whole film of its oxide, with fixed charge taken out (Adachi et al., ECS Transactions 11(4), 157, 2007).", "limits": "There is no silicon channel, gate metal or fixed charge, and the layer was put at the interface by hand. The potentials have no explicit long-range electrostatics. PET-MAD's energies favour large dipoles more than r²SCAN's do, so it probably exaggerates differences between layers. The slab's free faces can set its gap. The melt's height is fixed by an assumed volume for each oxide, which the added thickness mostly repeats.", "note": "This is one small glass. Its step scatters from glass to glass by 0.6 to 1.2 V, depending on the layer, so only the mean of many is a prediction. A state's shares are as the DFT code divides it among the atoms, and another division would give other shares.", "zero_of_the_shifts": "The blank only adds HfO₂ to HfO₂, which should shift nothing, yet its vacuum step lies 0.21 ± 0.05 V from that of the stack with no layer, for an unknown cause. So the zero of these shifts is unsure by about that much, and those from the blank were mostly more negative than the measured ones.", "threshold_shift_of_all_cells_V": {"mean": -0.332, "standard_error": 0.062, "cells": 126, "mean_from_the_stack_with_no_layer": -0.119}, "r2SCAN": {"vacuum_step_hafnia_less_silica_eV": -1.189, "slab_gap_eV": 3.656, "highest_filled_state_shares": {"O": 0.95, "Si": 0.03, "Hf": 0.0, "Bi": 0.0, "Sc": 0.01}, "lowest_empty_state_shares": {"O": 0.43, "Si": 0.02, "Hf": 0.07, "Bi": 0.48, "Sc": 0.0}, "threshold_shift_V": -0.41, "largest_force_left_eV_per_angstrom": 0.103, "dopants": {"Bi": {"effective_coordination_number": 2.57, "oxygen_bond_angstrom": 2.091, "share_of_its_oxygens_on_Si": 0.8, "share_of_its_oxygens_on_Hf": 0.2}, "Sc": {"effective_coordination_number": 4.16, "oxygen_bond_angstrom": 1.998, "share_of_its_oxygens_on_Si": 0.67, "share_of_its_oxygens_on_Hf": 0.67}}, "Si_O_Si_bridges": 40, "oxygens_on_one_Si": 16, "O_O_bonds": 0}, "structure_from_the_learned_potentials": {"cell_angstrom": [10.5, 10.5, 28.0], "elements": "O O Si O O Si O Si Si O O O Si O O O O O O O O O O Si O O O O O Si Si O Si Si O O O O Si O O O O Si Si O Si Si Si O O Si Si O Si O O O Si O O O Si O Si O O Si O O O Si O O Hf O O O Hf O Hf O O O O O O Hf O O Hf O O O O O Hf O Hf O Hf O Hf O Hf Hf O Hf Hf Hf O Hf O O Hf O O Hf O Hf O Hf O O O O O O O O Hf Hf O Hf O O O O Hf O Hf O O O O O Bi O O O O Bi Sc Sc", "tags": "1011100100000111101111000110011001011110001000101000001011010010000110101212212112111221121111211222112222122221212121221122122111121112222112121111111111", "positions_angstrom": [[7.071, 7.089, 11.662], [4.267, 9.809, 8.966], [2.043, 1.537, 11.83], [4.552, 5.387, 15.936], [0.748, 2.495, 12.075], [1.011, 0.326, 6.919], [6.202, 9.382, 7.046], [7.744, 0.346, 12.232], [4.406, 6.244, 7.388], [1.91, 1.123, 5.817], [3.037, 5.492, 7.778], [6.726, 3.792, 5.358], [10.164, 8.204, 6.806], [1.251, 6.532, 9.943], [9.1, 1.068, 12.78], [3.232, 9.02, 13.371], [8.792, 3.424, 11.684], [7.624, 4.59, 7.776], [2.408, 9.13, 10.681], [6.746, 10.461, 13.414], [3.461, 2.013, 12.419], [2.431, 1.154, 10.272], [8.337, 10.475, 8.036], [10.288, 6.881, 9.348], [7.386, 8.302, 9.085], [1.678, 3.996, 9.463], [8.104, 9.548, 11.312], [5.408, 3.419, 7.64], [9.9, 5.67, 8.342], [2.01, 9.206, 12.268], [4.074, 7.647, 13.325], [10.489, 1.35, 7.624], [3.357, 1.663, 6.344], [1.972, 5.192, 10.552], [8.288, 2.269, 6.704], [1.256, 5.071, 12.017], [3.069, 6.459, 13.97], [5.423, 7.767, 14.274], [7.904, 8.081, 10.656], [9.252, 4.658, 5.854], [2.946, 2.609, 7.625], [0.332, 9.541, 6.193], [0.894, 8.101, 12.61], [2.288, 4.052, 7.954], [7.985, 3.82, 6.386], [8.599, 2.178, 9.34], [7.786, 2.754, 10.612], [4.647, 9.438, 7.425], [2.756, 10.233, 9.534], [0.233, 6.815, 6.171], [1.908, 10.267, 8.143], [6.268, 4.406, 8.629], [8.918, 1.454, 7.943], [4.84, 5.424, 6.022], [3.195, 5.212, 15.074], [10.433, 8.205, 8.42], [1.502, 0.192, 12.561], [6.626, 3.906, 10.129], [7.622, 9.087, 7.7], [9.28, 7.216, 10.543], [4.16, 0.255, 6.572], [5.475, 5.844, 8.596], [9.764, 2.57, 12.746], [4.175, 7.852, 7.178], [10.364, 5.351, 6.81], [8.543, 8.26, 6.647], [1.026, 4.237, 6.952], [4.062, 8.237, 17.955], [3.559, 5.125, 10.684], [4.233, 2.712, 5.428], [7.003, 1.517, 11.306], [5.255, 3.833, 6.043], [9.676, 3.286, 14.2], [6.672, 0.769, 22.582], [4.206, 4.66, 17.742], [6.675, 4.268, 22.592], [1.421, 0.767, 22.582], [7.786, 0.897, 18.718], [2.716, 9.509, 22.213], [9.067, 9.348, 18.24], [8.615, 5.785, 18.74], [9.442, 2.516, 20.822], [5.362, 0.638, 18.791], [7.846, 4.164, 18.019], [7.552, 5.041, 14.995], [9.113, 7.768, 22.634], [6.72, 6.015, 20.63], [6.947, 6.447, 13.761], [9.63, 5.814, 16.917], [6.717, 9.518, 20.624], [1.163, 6.037, 17.791], [0.18, 0.784, 18.894], [7.729, 7.375, 17.893], [7.652, 2.214, 16.443], [6.721, 2.525, 20.628], [8.376, 7.678, 14.66], [8.77, 3.856, 15.956], [1.469, 6.013, 20.63], [2.719, 2.512, 22.216], [6.673, 7.77, 22.583], [6.963, 9.402, 18.44], [1.81, 5.4, 15.904], [7.968, 9.515, 22.208], [4.189, 9.511, 20.822], [0.055, 0.766, 21.108], [7.969, 2.514, 22.212], [2.374, 4.262, 18.263], [7.969, 6.015, 22.215], [2.717, 6.01, 22.217], [0.054, 7.765, 21.109], [3.862, 7.762, 22.64], [1.072, 2.637, 18.436], [3.867, 4.261, 22.642], [10.411, 10.027, 16.384], [5.303, 7.763, 21.112], [0.213, 7.507, 19.036], [4.191, 6.013, 20.829], [9.09, 0.807, 17.184], [1.42, 7.762, 22.585], [0.058, 4.266, 21.112], [10.465, 4.558, 18.978], [0.776, 9.338, 18.19], [9.113, 0.763, 22.633], [9.44, 9.517, 20.817], [4.854, 2.725, 17.236], [3.861, 0.757, 22.635], [1.471, 2.522, 20.629], [4.689, 0.754, 15.296], [5.542, 4.282, 19.079], [0.721, 7.786, 16.714], [4.067, 0.718, 17.203], [5.308, 4.265, 21.116], [5.3, 8.04, 19.009], [6.595, 2.532, 18.354], [10.172, 2.606, 17.015], [4.193, 2.515, 20.829], [1.467, 9.514, 20.626], [9.116, 4.264, 22.636], [5.302, 0.763, 21.11], [3.19, 3.737, 14.457], [9.157, 8.099, 16.433], [1.424, 4.265, 22.59], [7.55, 9.837, 16.402], [9.441, 6.016, 20.826], [3.29, 6.789, 17.898], [5.716, 5.095, 12.925], [0.682, 6.294, 13.53], [4.403, 7.4, 11.814], [2.353, 1.559, 17.452], [2.888, 9.403, 18.062], [5.007, 9.096, 16.869], [4.812, 2.599, 13.831], [6.023, 9.708, 15.041], [5.276, 5.818, 11.161]]}, "structure_after_r2SCAN": {"cell_angstrom": [10.5, 10.5, 28.0], "elements": "O O Si O O Si O Si Si O O O Si O O O O O O O O O O Si O O O O O Si Si O Si Si O O O O Si O O O O Si Si O Si Si Si O O Si Si O Si O O O Si O O O Si O Si O O Si O O O Si O O Hf O O O Hf O Hf O O O O O O Hf O O Hf O O O O O Hf O Hf O Hf O Hf O Hf Hf O Hf Hf Hf O Hf O O Hf O O Hf O Hf O Hf O O O O O O O O Hf Hf O Hf O O O O Hf O Hf O O O O O Bi O O O O Bi Sc Sc", "tags": "1011100100000111101111000110011001011110001000101000001011010010000110101212212112111221121111211222112222122221212121221122122111121112222112121111111111", "positions_angstrom": [[7.061, 7.137, 11.599], [4.267, 9.809, 8.966], [2.056, 1.543, 11.772], [4.554, 5.482, 15.678], [0.784, 2.54, 11.952], [1.011, 0.326, 6.919], [6.202, 9.382, 7.046], [7.798, 0.399, 12.141], [4.406, 6.244, 7.388], [1.91, 1.123, 5.817], [3.037, 5.492, 7.778], [6.726, 3.792, 5.358], [10.164, 8.204, 6.806], [1.257, 6.539, 9.918], [9.14, 1.148, 12.683], [3.156, 9.039, 13.267], [8.814, 3.499, 11.604], [7.624, 4.59, 7.776], [2.318, 9.138, 10.634], [6.798, 10.488, 13.293], [3.483, 1.945, 12.375], [2.463, 1.162, 10.226], [8.337, 10.475, 8.036], [10.288, 6.881, 9.348], [7.386, 8.302, 9.085], [1.678, 3.992, 9.46], [8.17, 9.6, 11.231], [5.408, 3.419, 7.64], [9.9, 5.67, 8.342], [1.902, 9.233, 12.213], [4.046, 7.707, 13.13], [10.489, 1.35, 7.624], [3.357, 1.663, 6.344], [1.914, 5.188, 10.564], [8.288, 2.269, 6.704], [1.125, 5.082, 11.988], [3.067, 6.476, 13.686], [5.378, 7.82, 14.099], [7.934, 8.116, 10.635], [9.252, 4.658, 5.854], [2.946, 2.609, 7.625], [0.332, 9.541, 6.193], [0.778, 8.149, 12.561], [2.288, 4.052, 7.954], [7.985, 3.82, 6.386], [8.599, 2.178, 9.34], [7.789, 2.796, 10.583], [4.647, 9.438, 7.425], [2.755, 10.23, 9.521], [0.233, 6.815, 6.171], [1.908, 10.267, 8.143], [6.268, 4.406, 8.629], [8.918, 1.454, 7.943], [4.84, 5.424, 6.022], [3.202, 5.271, 14.806], [10.433, 8.205, 8.42], [1.434, 0.231, 12.499], [6.621, 3.923, 10.122], [7.622, 9.087, 7.7], [9.288, 7.22, 10.543], [4.16, 0.255, 6.572], [5.475, 5.844, 8.596], [9.816, 2.647, 12.632], [4.175, 7.852, 7.178], [10.364, 5.351, 6.81], [8.543, 8.26, 6.647], [1.026, 4.237, 6.952], [4.035, 8.303, 17.708], [3.497, 5.156, 10.737], [4.233, 2.712, 5.428], [7.002, 1.564, 11.265], [5.255, 3.833, 6.043], [9.741, 3.392, 14.065], [6.674, 0.835, 22.314], [4.198, 4.71, 17.466], [6.677, 4.335, 22.324], [1.422, 0.833, 22.315], [7.783, 0.964, 18.48], [2.718, 9.576, 21.946], [9.063, 9.414, 18.004], [8.613, 5.876, 18.508], [9.444, 2.583, 20.555], [5.36, 0.708, 18.531], [7.858, 4.237, 17.828], [7.528, 5.064, 14.822], [9.115, 7.835, 22.367], [6.722, 6.082, 20.362], [6.893, 6.481, 13.633], [9.617, 5.893, 16.674], [6.719, 9.585, 20.357], [1.163, 6.103, 17.548], [0.175, 0.847, 18.636], [7.713, 7.453, 17.654], [7.636, 2.299, 16.222], [6.723, 2.591, 20.36], [8.353, 7.719, 14.44], [8.782, 3.949, 15.79], [1.47, 6.079, 20.362], [2.721, 2.579, 21.948], [6.674, 7.836, 22.316], [6.966, 9.47, 18.198], [1.798, 5.492, 15.622], [7.97, 9.582, 21.941], [4.19, 9.578, 20.555], [0.056, 0.833, 20.841], [7.971, 2.581, 21.945], [2.366, 4.32, 17.976], [7.971, 6.082, 21.948], [2.719, 6.077, 21.95], [0.056, 7.832, 20.842], [3.864, 7.829, 22.373], [1.068, 2.699, 18.18], [3.869, 4.327, 22.374], [10.355, 10.081, 16.113], [5.305, 7.829, 20.845], [0.203, 7.567, 18.771], [4.193, 6.079, 20.562], [9.074, 0.876, 16.943], [1.422, 7.829, 22.318], [0.059, 4.332, 20.845], [10.468, 4.632, 18.715], [0.761, 9.406, 17.918], [9.115, 0.829, 22.366], [9.442, 9.583, 20.549], [4.842, 2.784, 16.978], [3.863, 0.824, 22.368], [1.473, 2.589, 20.361], [4.694, 0.825, 15.072], [5.528, 4.356, 18.806], [0.718, 7.859, 16.456], [4.046, 0.781, 16.959], [5.31, 4.331, 20.849], [5.281, 8.107, 18.747], [6.591, 2.598, 18.095], [10.164, 2.662, 16.785], [4.195, 2.582, 20.561], [1.469, 9.58, 20.359], [9.118, 4.33, 22.368], [5.304, 0.829, 20.843], [3.204, 3.756, 14.3], [9.142, 8.185, 16.188], [1.426, 4.332, 22.323], [7.519, 9.898, 16.181], [9.443, 6.082, 20.558], [3.264, 6.857, 17.643], [5.665, 5.154, 12.78], [0.558, 6.336, 13.495], [4.428, 7.548, 11.616], [2.334, 1.608, 17.202], [2.866, 9.467, 17.839], [4.949, 9.164, 16.617], [4.859, 2.659, 13.682], [5.975, 9.736, 14.847], [5.228, 5.901, 11.029]]}, "run_times": ["melt and quench of 2 cells with the learned potential PET-MAD, 64 runs (154 atoms): 2,175 to 4,203 s each on 4 vCPUs (AMD EPYC, Intel Xeon).", "r²SCAN relaxation, 128 runs (154 atoms): 75 to 1,168 s each on 16 vCPUs (AMD EPYC, Intel Xeon).", "HSE06 single point, 4 runs (154 atoms): 345 to 671 s each on 16 vCPUs (AMD EPYC, Intel Xeon)."]}